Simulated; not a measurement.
{"material": "P4/mmm PdHg(110) on Pbam Y₄C₅(010)", "family": "joints between two conductors", "design": {"substrate": "Y4C5", "film": "PdHg", "fit": 1}, "method": "One abrupt interface between two stoichiometric slabs in vacuum, at 0 K, with the film strained to the substrate. Indices are on the axes of each space group's standard setting. Each crystal was relaxed beforehand in r²SCAN+rVV10 in VASP. The learned potential PET-MAD ranked its faces and endings, and with D3 chose the arrangement, and but for magnetic metals and some other magnets set the film's thinning and inner displacements and each slab's far face, which DFT holds as they are. r²SCAN+rVV10 in our DFT code (PAW, 480 eV, dipole correction) relaxed up to 6 Å on each side of the interface, and the same atoms of each slab alone, for up to three pairs of endings. The values are those of the pair with the highest work of separation less the cost of its two cuts, which is the potential's less what the bare slabs gain in DFT.", "check_against_measurements": {"summary": "The works were compared with published values for 30 pairs. The 6 pairs of solid elements, whose values rest on estimated surface energies, were 0.27 J/m² off (root mean square), but the 24 of a metal on a carbide, nitride or boride, mostly measured as liquid drops and then raised by 28% (the median by which the solid metals' calculated surface energies exceed their liquids' measured surface tensions), were 1.3 J/m² too high on average, and their differences hardly beat predicting none (1.15 against 1.26 J/m²). The work functions of 41 faces, nearly all of elements, were 0.31 eV off, and 0.11 eV too low on average. Works between other compounds, and the distance, are unchecked. About a fifth of the library was added after this comparison: most of its magnets, ordered alloys and semimetals, every crystal of over 24 atoms, and those with Pr, Nd or a noble gas.", "properties": {"work of separation": {"bar": "missed, with an error in a change of 1.18 J/m², against a bar of 0.45 and 1.44 for predicting no change", "least_change_taken_as_resolved": "1.45 J/m²"}, "contact potential": {"bar": "missed, with an error in a change of 0.41 eV, against a bar of 0.30 and 0.82 for predicting no change", "least_change_taken_as_resolved": "0.45 eV"}}}, "warnings": ["Nothing tests how far the two crystals would react in time, or whether this interface could be grown. Other faces, endings or oxygen contents can give very different values."], "caution": "Some of these results are doubtful; see the notes after them.", "substrate": {"formula": "Y4C5", "space_group": "Pbam", "lattice_lengths_A": [6.567, 11.939, 3.661], "face": "(010)", "cells_in_the_ending": 1, "outer_planes_before_relaxing": "Y, C at 0.5 Å, Y at 1.0 Å, C at 2.4 Å", "on_the_relaxed_bare_face": "each element's outermost atom lies at a depth of 0.0 Å for Y and 0.5 Å for C", "bare_work_function_eV": 3.15}, "film": {"formula": "PdHg", "space_group": "P4/mmm", "lattice_lengths_A": [3.03, 3.03, 3.791], "face": "(110)", "cells_in_the_ending": 1, "outer_planes_before_relaxing": "PdHg, PdHg at 2.1 Å", "on_the_relaxed_bare_face": "each element's outermost atom lies at a depth of 0.0 Å for Hg and 0.4 Å for Pd", "note": "The lattice lengths are the unstrained crystal's, and the bare levels the strained film's.", "bare_work_function_eV": 4.55}, "fit": "6 cells of PdHg(110) on 4 of Y₄C₅(010), with [001] along [101], in 96.2 Å² and 144 atoms; the film is strained by +0.9% and −2.2% in the plane and +1.0% along its normal", "values": {"work_of_separation_J_per_m2": 2.17, "shortest_distance_across_A": 2.08, "contact_potential_eV": 1.39}, "standard_errors": {}, "definitions": {"work_of_separation_J_per_m2": "The energy to part the interface into two relaxed slabs, with the film still strained.", "shortest_distance_across_A": "The shortest distance between an atom of the substrate and one of the film.", "contact_potential_eV": "The film's work function less the substrate's, on the bare faces that join."}, "search": ["the learned potential PET-MAD, with D3's dispersion, relaxed 32 placings of 2 pairs of endings, and has a work of separation of 2.09 J/m² for this one", "Y₄C₅ ends, before relaxing and in one cell of its face, in Y, C at 0.5 Å, Y at 1.0 Å, C at 2.4 Å", "PdHg ends, before relaxing and in one cell of its face, in PdHg, PdHg at 2.1 Å", "PdHg's (110) is (100) on the fcc-like axes that are often used for it"], "other_endings": ["in the same DFT with Y₄C₅ ending in C, Y at 0.5 Å, C at 0.9 Å, C at 1.3 Å, which ranks 0.40 J/m² behind: contact potential +1.66 eV and work of separation 1.74 J/m², with a bare work function of 2.89 eV for Y₄C₅ and Pd–C nearest across (its joined cell's furthest atom, of C, moved 0.77 Å)"], "bonding": "shortest distance across 2.08 Å (Pd–C, the film's atom first); contacts within 1.17 times their covalent radii and 0.7 Å of both atoms' shortest: Pd–C 2.1 per nm² at 2.08–2.16 Å, Pd–Y 7.3 per nm² at 2.76–3.16 Å, Hg–Y 12.5 per nm² at 2.95–3.55 Å", "structure": {"cell_A": [[3.661, 6.567, 0.0], [-10.984, 6.567, 0.0], [0.0, 0.0, 38.4]], "symbols": "C Y C C Y C Y C Y C Y C C Y C Y C Y C Y C C Y C Y C Y C Y C C Y C Y C Y C Y C C Y C Y C Y C Y C C Y C Y C Y C Y C C Y C Y C Y C Y C C Y C Y C Y Pd Hg Pd Hg Pd Hg Pd Hg Pd Hg Pd Hg Pd Hg Pd Hg Pd Hg Pd Hg Pd Hg Pd Hg Pd Hg Pd Hg Pd Hg Pd Hg Pd Hg Pd Hg Pd Hg Pd Hg Pd Hg Pd Hg Pd Hg Pd Hg Pd Hg Pd Hg Pd Hg Pd Hg Pd Hg Pd Hg Pd Hg Pd Hg Pd Hg Pd Hg Pd Hg Pd Hg", "substrate_atoms": 72, "positions_from_the_learned_potential_A": [[-5.49, 10.9, 7.38], [-7.33, 12.51, 7.82], [-5.5, 7.55, 8.27], [-5.5, 10.91, 8.68], [-7.33, 9.23, 9.02], [-5.49, 7.21, 9.54], [-5.49, 11.47, 10.99], [-7.33, 9.84, 11.42], [-5.49, 8.25, 11.95], [-9.16, 5.92, 13.32], [-7.32, 10.56, 13.79], [-5.48, 8.94, 14.24], [-9.18, 5.63, 14.62], [-7.3, 7.26, 14.95], [-5.48, 9.24, 15.54], [-5.54, 11.55, 16.88], [-7.27, 6.56, 17.13], [-5.44, 8.14, 17.8], [-5.49, 4.34, 7.38], [-7.33, 5.95, 7.82], [-1.83, 7.55, 8.27], [-5.5, 4.34, 8.68], [-3.66, 9.23, 9.02], [-1.83, 7.21, 9.54], [-5.49, 4.91, 10.99], [-3.66, 9.84, 11.42], [-1.83, 8.25, 11.95], [-5.47, 5.93, 13.29], [-3.66, 10.58, 13.79], [-1.82, 8.94, 14.26], [-5.45, 5.63, 14.58], [-3.63, 7.3, 14.97], [-1.82, 9.23, 15.56], [-5.42, 5.0, 16.85], [-3.62, 6.67, 17.22], [-1.83, 8.21, 17.9], [1.83, 4.34, 7.38], [-0.01, 5.95, 7.82], [-9.16, 7.55, 8.27], [1.82, 4.34, 8.68], [-0.0, 2.66, 9.02], [-9.16, 7.21, 9.54], [1.83, 4.91, 10.99], [-0.0, 3.28, 11.42], [-9.15, 8.25, 11.95], [1.82, 5.89, 13.36], [-0.01, 4.0, 13.8], [-9.16, 8.93, 14.25], [1.81, 5.61, 14.65], [-0.03, 0.71, 14.99], [-9.15, 9.25, 15.53], [1.82, 5.0, 17.0], [-0.06, 0.1, 17.24], [-9.12, 8.07, 17.8], [-1.83, 4.34, 7.38], [-3.67, 5.95, 7.82], [1.83, 7.55, 8.27], [-1.84, 4.34, 8.68], [-3.66, 2.66, 9.02], [1.83, 7.21, 9.54], [-1.83, 4.91, 10.99], [-3.66, 3.28, 11.42], [-1.83, 1.68, 11.95], [-1.82, 5.89, 13.36], [-3.66, 3.99, 13.79], [-1.84, 2.37, 14.25], [-1.82, 5.62, 14.66], [-0.01, 7.28, 15.06], [-1.85, 2.67, 15.54], [-1.83, 5.03, 17.01], [-0.03, 6.67, 17.32], [-1.87, 1.65, 17.82], [1.5, 5.39, 30.65], [0.59, 8.12, 31.02], [-0.33, 6.48, 28.65], [2.42, 7.03, 28.63], [1.5, 5.39, 26.49], [0.58, 8.13, 26.5], [-0.32, 6.49, 24.21], [2.35, 7.11, 24.28], [1.43, 5.54, 22.02], [0.53, 8.13, 21.61], [0.01, 6.3, 19.44], [2.89, 6.27, 19.74], [-5.82, 9.77, 30.65], [-6.74, 12.5, 31.02], [-7.65, 10.86, 28.65], [-4.91, 11.41, 28.63], [-5.82, 9.77, 26.49], [-6.74, 12.5, 26.5], [-7.71, 10.89, 24.44], [-4.9, 11.44, 24.46], [-5.8, 9.82, 22.48], [-6.8, 12.49, 22.35], [-8.14, 10.11, 19.48], [-5.6, 11.04, 19.98], [-2.16, 7.58, 30.65], [-3.08, 10.31, 31.02], [-3.99, 8.67, 28.65], [-1.25, 9.22, 28.63], [-2.16, 7.58, 26.49], [-3.08, 10.31, 26.5], [-3.97, 8.62, 24.39], [-1.19, 9.13, 24.3], [-2.12, 7.57, 22.07], [-3.03, 10.29, 22.31], [-3.88, 8.91, 20.14], [-5.33, 4.06, 19.8], [-0.33, 2.11, 30.65], [-1.25, 4.84, 31.02], [-2.16, 3.2, 28.65], [0.58, 3.75, 28.63], [-0.33, 2.11, 26.49], [-1.25, 4.84, 26.5], [-2.16, 3.2, 24.27], [0.51, 3.81, 24.29], [-0.44, 2.17, 22.1], [-1.23, 4.9, 21.88], [-2.62, 3.57, 19.75], [0.11, 3.46, 19.5], [-7.65, 6.48, 30.65], [-8.57, 9.22, 31.02], [-9.48, 7.58, 28.65], [-6.74, 8.13, 28.63], [-7.65, 6.48, 26.49], [-8.57, 9.22, 26.5], [-9.52, 7.65, 24.36], [-6.77, 8.06, 24.33], [-7.66, 6.28, 22.27], [-8.65, 9.48, 22.25], [-9.41, 7.58, 20.48], [-6.63, 8.1, 20.52], [-3.99, 4.3, 30.65], [-4.91, 7.03, 31.02], [-5.82, 5.39, 28.65], [-3.08, 5.94, 28.63], [-3.99, 4.29, 26.49], [-4.91, 7.03, 26.5], [-5.77, 5.36, 24.4], [-3.01, 5.91, 24.32], [-3.93, 4.22, 22.25], [-4.81, 6.88, 22.21], [-7.26, 5.93, 19.1], [-3.2, 6.25, 19.73]], "relaxed_positions_A": [[-5.49, 10.9, 7.38], [-7.33, 12.51, 7.82], [-5.5, 7.55, 8.27], [-5.5, 10.91, 8.68], [-7.33, 9.23, 9.02], [-5.49, 7.21, 9.54], [-5.49, 11.47, 10.99], [-7.33, 9.84, 11.42], [-5.49, 8.25, 11.95], [-9.16, 5.83, 13.31], [-7.32, 10.59, 13.78], [-5.48, 8.95, 14.28], [-9.18, 5.69, 14.63], [-7.32, 7.27, 14.96], [-5.49, 9.41, 15.52], [-5.55, 11.62, 16.92], [-7.25, 6.7, 17.14], [-5.47, 8.25, 17.84], [-5.49, 4.34, 7.38], [-7.33, 5.95, 7.82], [-1.83, 7.55, 8.27], [-5.5, 4.34, 8.68], [-3.66, 9.23, 9.02], [-1.83, 7.21, 9.54], [-5.49, 4.91, 10.99], [-3.66, 9.84, 11.42], [-1.83, 8.25, 11.95], [-5.48, 5.84, 13.29], [-3.65, 10.59, 13.77], [-1.82, 8.95, 14.28], [-5.46, 5.7, 14.61], [-3.63, 7.31, 15.0], [-1.82, 9.37, 15.54], [-5.43, 5.08, 16.9], [-3.63, 6.76, 17.27], [-1.81, 8.27, 17.93], [1.83, 4.34, 7.38], [-0.01, 5.95, 7.82], [-9.16, 7.55, 8.27], [1.82, 4.34, 8.68], [-0.0, 2.66, 9.02], [-9.16, 7.21, 9.54], [1.83, 4.91, 10.99], [-0.0, 3.28, 11.42], [-9.15, 8.25, 11.95], [1.82, 5.82, 13.34], [-0.01, 4.02, 13.78], [-9.16, 8.94, 14.26], [1.81, 5.68, 14.66], [-0.04, 0.72, 15.01], [-9.16, 9.34, 15.52], [1.8, 5.05, 17.01], [-0.06, 0.16, 17.26], [-9.11, 8.16, 17.83], [-1.83, 4.34, 7.38], [-3.67, 5.95, 7.82], [1.83, 7.55, 8.27], [-1.84, 4.34, 8.68], [-3.66, 2.66, 9.02], [1.83, 7.21, 9.54], [-1.83, 4.91, 10.99], [-3.66, 3.28, 11.42], [-1.83, 1.68, 11.95], [-1.83, 5.83, 13.34], [-3.66, 4.01, 13.78], [-1.84, 2.38, 14.26], [-1.82, 5.68, 14.67], [-0.0, 7.29, 15.06], [-1.84, 2.77, 15.53], [-1.82, 5.08, 17.01], [-0.04, 6.75, 17.31], [-1.88, 1.72, 17.86], [1.5, 5.39, 30.65], [0.58, 8.12, 31.01], [-0.33, 6.48, 28.65], [2.42, 7.03, 28.63], [1.5, 5.39, 26.49], [0.58, 8.12, 26.5], [-0.32, 6.47, 24.25], [2.34, 7.1, 24.28], [1.4, 5.61, 22.03], [0.53, 8.19, 21.57], [0.0, 6.36, 19.44], [2.91, 6.32, 19.74], [-5.82, 9.76, 30.65], [-6.74, 12.5, 31.01], [-7.65, 10.86, 28.65], [-4.91, 11.41, 28.63], [-5.82, 9.76, 26.49], [-6.74, 12.5, 26.5], [-7.7, 10.89, 24.45], [-4.89, 11.45, 24.45], [-5.77, 9.8, 22.51], [-6.81, 12.47, 22.34], [-8.14, 10.16, 19.5], [-5.6, 11.05, 20.03], [-2.16, 7.58, 30.65], [-3.08, 10.31, 31.01], [-3.99, 8.67, 28.65], [-1.25, 9.22, 28.63], [-2.16, 7.57, 26.49], [-3.08, 10.31, 26.5], [-3.97, 8.6, 24.41], [-1.18, 9.11, 24.3], [-2.12, 7.55, 22.05], [-3.0, 10.26, 22.36], [-3.9, 8.93, 20.18], [-5.36, 4.07, 19.84], [-0.33, 2.1, 30.65], [-1.25, 4.84, 31.01], [-2.16, 3.2, 28.65], [0.58, 3.74, 28.63], [-0.33, 2.1, 26.49], [-1.25, 4.84, 26.5], [-2.16, 3.2, 24.31], [0.51, 3.82, 24.29], [-0.45, 2.16, 22.14], [-1.24, 4.9, 21.88], [-2.66, 3.66, 19.71], [0.09, 3.5, 19.55], [-7.65, 6.48, 30.65], [-8.57, 9.22, 31.01], [-9.48, 7.57, 28.65], [-6.74, 8.12, 28.63], [-7.65, 6.48, 26.49], [-8.57, 9.22, 26.5], [-9.54, 7.66, 24.36], [-6.79, 8.04, 24.31], [-7.67, 6.24, 22.24], [-8.66, 9.55, 22.24], [-9.42, 7.63, 20.53], [-6.67, 8.14, 20.55], [-3.99, 4.29, 30.65], [-4.91, 7.03, 31.01], [-5.82, 5.39, 28.65], [-3.08, 5.93, 28.63], [-3.99, 4.29, 26.49], [-4.91, 7.03, 26.5], [-5.75, 5.37, 24.41], [-3.0, 5.91, 24.31], [-3.91, 4.22, 22.27], [-4.82, 6.87, 22.18], [-7.29, 5.97, 19.1], [-3.25, 6.31, 19.71]], "largest_force_eV_per_A": 0.072}, "notes_on_the_results": {"warnings": ["The joined cell has rearranged, moving an atom of Pd in PdHg by 1.8 Å, and another search could end elsewhere."]}, "run_times": ["structure search with the learned potential PET-MAD and D3 (144 atoms): 196 s on 16 vCPUs (Intel Xeon).", "r²SCAN+rVV10 relaxation of a slab in our DFT code, 5 runs (72 to 144 atoms): 49 to 324 s each on 16 vCPUs (AMD EPYC, Intel Xeon).", "r²SCAN+rVV10 single point of a slab in our DFT code, 5 runs (72 to 144 atoms): 40 to 461 s each on 16 vCPUs (AMD EPYC, Intel Xeon)."]}